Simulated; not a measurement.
{"step": "CHCHCH* → CHCHC* + H*", "face": "Mo₅Si₃(110)", "about": "Part of a network of reactions for the thermal atomic layer deposition of Mo5Si3 on itself. The slab was cut from the crystal at rev-vdW-DF2's lattice (a = 9.661, c = 4.905 Å), and is 6.8 Å thick, with its lowest 39% of atoms held and Si outermost. In rev-vdW-DF2 it had the lowest surface energy of 18 endings of 3 low-index faces that aren't polar, each in its smallest cell, at chemical potentials midway between those of the film's equilibria with its two neighbouring solids. In rev-vdW-DF2's tests of this slab with Cl, CO and an adatom, a finer k-mesh than the energies' moved an energy of adsorption by up to 0.01 eV (0.7%), a wider cell (where the site was the same) by 0.010 eV (0.5%), and more held layers by 0.11 eV (5.8%), where the percentages are of those energies' mean size.", "method": "Plane-wave PAW DFT in our DFT code. rev-vdW-DF2 made the structures and vibrations, from starts that learned potentials proposed, and r²SCAN+rVV10, optB88-vdW and RPBE are single points on those structures. optB88-vdW is close kin to rev-vdW-DF2, so their agreement shows little, and RPBE has no dispersion, so it binds large fragments too weakly. A star marks what is adsorbed. Each fragment is alone in its cell on a clean face, where a film that grows is crowded and rough. Energies are electronic, with no zero-point energy unless they say so. The slab is Mo30Si24, with its lowest 21 atoms held, in a cell of 1.01 nm² by 22.5 Å, with a dipole correction. Its k-mesh is 2×2 shifted for structures and 3×3 for energies, which are extrapolated from a Gaussian smearing of 0.2 eV. Each energy had a search for lower electronic states. rev-vdW-DF2's also tested for a magnet, and the other methods have spin only where it found one. Wavenumbers are with the slab held still, so by the reduced mass the stretch of a bond to one of its atoms is too low, by up to about half where that atom is much the lighter. Reactants and products are each at their lowest found, and apart, from runs that aren't among those timed here. Atoms count as bonded within 1.22 times the sum of their covalent radii plus 0.1 Å, and hollows of different stacking aren't told apart.", "search": "The learned potential PET-MAD began 18 scans and 40 guesses with the bonds half made, and refined the lowest, which it also tried at 24 other places. Another learned potential climbed from 32 copies of the lowest tops. A second search began from a low pose of CHCHCH* that DFT had relaxed, and DFT also tried pulling that apart. DFT tried 2 of the lowest paths, and a lower one may exist. Moves between sites and conformers are taken to be faster than the step. One calculator jumped between all these structures, which is the likely cause of any warning on its trajectory's energy.", "known_errors": ["Against 15 barriers of small molecules on Ru, Rh, Ir and NiAl, derived from measurements (three are those of functionals that match molecular beams, one of them RPBE), the mean absolute error was 0.41 eV (46% of the mean size) in rev-vdW-DF2, 0.50 (55%) in r²SCAN+rVV10, 0.35 (39%) in optB88-vdW and 0.16 (18%) in RPBE. On average rev-vdW-DF2 put the 7 from the gas 0.56 eV (77%) too low, the 5 splittings on the surface 0.29 eV (31%) too low and the 3 recombinations 0.28 eV (22%) too high. In rev-vdW-DF2, 29 differences between them of over 0.2 eV (0.87 on average) were 58% off, and 86% had the right sign. So rev-vdW-DF2 missed our pass mark (0.2 eV and 25%, with differences under 50% off and 85% right in sign). RPBE met it. Trends between faces are barely tested. No measured case had a halogen, a precursor or a large ligand, or was on Mo or a silicide.", "A random 162 steps were searched again on PET-MAD alone, about three times as hard and from another seed. In rev-vdW-DF2 its top was over 0.1 eV lower (about 14% of a typical barrier) in 24, and that much higher in 11. Only 10 of the lower ones were converged saddles that lead to the products, and those were at most 0.5 eV lower.", "As a test of the program alone, VASP made r²SCAN+rVV10 single points on the same structures for 1099 steps of smaller fragments without spin. Its barriers differed from our DFT code's by a mean 0.004 eV (0.6% of their mean size), and by at most 0.03."], "outcome": "The top is a saddle that was converged on DFT's forces, with a negative curvature along its mode. DFT relaxations from its two sides gave the structures before and after it. Those could stop at 0.05 eV/Å, so either may be a shelf and no true minimum.", "top_above_the_reactants_eV": {"rev-vdW-DF2": 1.08, "r²SCAN+rVV10": 1.13, "optB88-vdW": 1.17, "RPBE": 1.15, "range": "0.09 eV, 8% of their mean size (0.09 eV without RPBE)"}, "reaction_energy_eV": {"rev-vdW-DF2": 0.19, "r²SCAN+rVV10": 0.18, "optB88-vdW": 0.23, "RPBE": 0.24, "range": "0.06 eV, 29% of their mean size (0.05 eV without RPBE)", "signs": "agree"}, "rates": {"about": "By transition-state theory, at kT/h over the highest in free energy of the top and the two sides, with no tunnelling, diffusion or count of equivalent paths. Where two fragments meet, a constant is per site, and is to be multiplied by both coverages. The adsorbate's atoms vibrate harmonically on a rigid slab, with imaginary modes and those under 50 cm⁻¹ raised to that, which understates the entropy of what is loosely bound.", "°C": [200, 300, 400], "forward": {"rev-vdW-DF2_zero_point_change_to_the_top_eV": -0.18, "rev-vdW-DF2_prefactor_over_the_top_at_300_°C_per_s": "1.0e+13", "log10_rate_constant_per_s": {"rev-vdW-DF2": [3.4, 5.1, 6.3], "r²SCAN+rVV10": [2.9, 4.7, 6.0], "optB88-vdW": [2.4, 4.3, 5.7], "RPBE": [2.6, 4.5, 5.8], "range": [1.0, 0.8, 0.6], "range_without_RPBE": [1.0, 0.8, 0.6]}}, "backward": {"rev-vdW-DF2_zero_point_change_to_the_top_eV": -0.05, "rev-vdW-DF2_prefactor_over_the_top_at_300_°C_per_s": "9.5e+12", "log10_rate_constant_per_s": {"rev-vdW-DF2": [3.9, 5.5, 6.7], "r²SCAN+rVV10": [3.3, 5.0, 6.3], "optB88-vdW": [3.4, 5.1, 6.3], "RPBE": [3.7, 5.4, 6.5], "range": [0.6, 0.5, 0.4], "range_without_RPBE": [0.6, 0.5, 0.4]}}}, "in_rev-vdW-DF2": {"apart": {"CHCHCH*": "C to 1 Mo and 1 Si (×2); C to 1 Mo", "CHCHC*": "C to 2 Mo and 1 Si; C to 1 Mo; C to 1 Mo and 1 Si", "H*": "H to 2 Mo"}, "along_the_path": {"before": {"eV_against_the_top_on_the_structures_mesh": -0.66, "parting_C5–H6_Å": 1.13, "bonded": "C to 1 Mo and 1 Si; C to 1 Mo; C to 2 Mo and 1 Si; H to 1 Mo"}, "top": {"eV_against_the_top_on_the_structures_mesh": 0.0, "parting_C5–H6_Å": 1.72, "bonded": "C to 1 Mo and 1 Si; C to 1 Mo; C to 2 Mo and 1 Si; H to 1 Mo and 1 Si"}, "after": {"eV_against_the_top_on_the_structures_mesh": -0.07, "parting_C5–H6_Å": 2.13, "bonded": "C to 1 Mo and 1 Si; C to 1 Mo; C to 2 Mo and 1 Si; H to 1 Mo and 1 Si"}}, "at_the_top": {"bonds_to_the_slab_Å": {"C1–Si(s)": [1.89], "C1–Mo(s)": [2.44], "C3–Mo(s)": [2.35], "C5–Si(s)": [1.87], "C5–Mo(s)": [2.17, 2.19], "H6–Mo(s)": [1.82], "H6–Si(s)": [1.87]}, "own_bonds_Å": {"C1–H2": 1.1, "C1–C3": 1.42, "C3–H4": 1.1, "C3–C5": 1.43}, "bader_charge_e": -2.09, "bader_charges_e": {"C1": -0.81, "H2": 0.04, "C3": -0.07, "H4": 0.05, "C5": -1.12, "H6": -0.19}, "work_function_eV": {"clean": 4.92, "with_it": 4.44}, "d_band_centre_of_the_bonded_atoms_when_clean_eV": -0.32, "largest_move_of_a_slab_atom_Å": 0.17, "wavenumbers_cm-1": "828i 212 308 379 449 483 528 660 679 795 906 1074 1219 1253 1358 1482 2987 3003", "structure_Å": "C1 0.00 0.00 1.32; H2 0.74 -0.07 2.12; C3 -0.93 -1.07 1.31; H4 -0.77 -1.86 2.05; C5 -1.89 -1.31 0.29; H6 -2.98 -2.61 0.57; Mo(s) -0.04 -1.09 -0.87; Si(s) 0.27 1.35 0.03; Si(s) -2.94 -0.27 -0.86; Mo(s) -2.06 -3.11 -0.92; Si(s) -4.34 -3.77 0.02"}}, "run_times": ["a search for a fragment's poses with the learned potential PET-MAD (60 atoms): 445 s on 16 vCPUs (Intel Xeon).", "a search for a step's saddles with the learned potential PET-MAD, 2 runs (60 atoms): 306 to 789 s each on 16 vCPUs (AMD EPYC).", "rev-vdW-DF2 search for a saddle and its ends in our DFT code, with the learned potential PET-MAD choosing the steps, 3 runs (60 atoms): 307 to 1,946 s each on 16 vCPUs (AMD EPYC, Intel Xeon).", "rev-vdW-DF2 relaxation of a slab in our DFT code (54 atoms): 20 s on 16 vCPUs (AMD EPYC).", "rev-vdW-DF2 single point on a slab in our DFT code, with a search for lower electronic states, 3 runs (54 to 60 atoms): 14 to 177 s each on 16 vCPUs (AMD EPYC, Intel Xeon).", "r²SCAN+rVV10 single point on a slab in our DFT code, with a search for lower electronic states, 2 runs (54 to 60 atoms): 77 to 105 s each on 16 vCPUs (AMD EPYC, Intel Xeon).", "optB88-vdW single point on a slab in our DFT code, with a search for lower electronic states, 2 runs (54 to 60 atoms): 19 to 41 s each on 16 vCPUs (AMD EPYC, Intel Xeon).", "RPBE single point on a slab in our DFT code, with a search for lower electronic states, 2 runs (54 to 60 atoms): 16 to 44 s each on 16 vCPUs (AMD EPYC, Intel Xeon).", "searches for saddles and their ends with a learned potential, and not DFT (60 atoms): 14 s on one shared H100.", "rev-vdW-DF2 force constants of an adsorbate by finite differences in our DFT code (60 atoms): 306 s on 16 vCPUs (AMD EPYC)."]}